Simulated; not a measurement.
{"formula": "Ba3MgSi2", "space_group": "Ibam", "property": "electronic permittivity and Born charges", "method": {"name": "HSE06 perturbation theory, with the ions held, on the structure from r²SCAN", "program": "dft", "known_error": "In our tests of HSE06 on 19 crystals without moments, the electronic permittivity was typically 2% from the measured one, and at worst 35% too low."}, "notes": ["The structure's stability wasn't tested in HSE06."], "caution": "Some of these results are doubtful; see the notes after them.", "values": {"electronic_permittivity": null, "refractive_index": null, "principal_refractive_indices": null, "birefringence": null, "reflectance_below_the_gap": null, "electronic_polarisability_Å3_per_formula_unit": null, "electronic_permittivity_tensor": null, "born_charges_e": null}, "structure": {"cell": {"a": 7.806, "b": 15.335, "c": 6.966}, "sites": [["Ba", "4a", 0, 0, 0.25], ["Ba", "8j", 0.1877, 0.3197, 0], ["Mg", "4b", 0.5, 0, 0.25], ["Si", "8j", 0.207, 0.6067, 0]], "relaxed_in": "r²SCAN", "starting_structure": "a calculated one from the Alexandria database"}, "ground_state": {"method": "r²SCAN", "program": "dft", "energy_above_hull_meV_per_atom": 77, "magnetic_order": "none"}, "notes_on_the_results": {"notes": ["The numbers that follow are only as calculated, and are too unsure to count as results. The response to a field didn't converge with the k-points of our usual mesh, and no finer one was run.", "Electronic permittivity ε∞, with the ions held: 15.61 along a, 11.75 along b and 13.08 along c, with a mean of 13.48. Well below the gap and above the vibrations, the mean gives a refractive index of 3.672, and the birefringence is 0.523.", "Born charges in e, as means over directions: Ba1 +1.05 (principal values +0.20, +0.90 and +2.05), Ba2 +2.54 (principal values +1.98, +2.47 and +3.17), Mg +1.81 (principal values +1.43, +1.88 and +2.13), Si −3.97 (principal values −4.54, −3.99 and −3.38).", "Where the gap without exact exchange is narrow or closed, as it is here, HSE06's electronic permittivity can be far off.", "The remaining notes are on the crystal's structure and ground state.", "In r²SCAN, a gap as narrow as this crystal's is often half the real one, or less."]}, "run_times": {"this_property": ["HSE06 single point (12 atoms, 24 k-points): 17 s on 16 vCPUs (Intel Xeon).", "HSE06 DFPT permittivity and Born charges with their ground state (12 atoms, 24 k-points): 37 min on 32 vCPUs (Intel Xeon).", "Together these used 20 vCPU-hours."]}}